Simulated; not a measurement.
{"formula": "Rb4PuO5", "space_group": "I4/m", "property": "orbital make-up of the electronic states", "method": {"name": "r²SCAN+U (U = 1 eV on Pu), with Löwdin's projections of the states", "program": "dft", "known_error": "We haven't tested it with a U on an f shell, and without a U another choice of orbitals often changes a share by 10 to 60% of itself, and typically moves a centre by 0.1 eV, or by 0.3 for an early metal's d and 0.7 for a metal's p."}, "notes": ["The DFT code projects the states on free atoms' orbitals, made orthogonal by Löwdin's method, and our own script averages over energy, so counts and shares are approximate.", "A shell's centre is the mean energy of the middle 80% of its filled states, over all its element's atoms, and its marks are the means around their 10% and 90% points. Its count includes its share of the bonds, so a formally empty shell has one too.", "What a shell has below the lowest energy that is counted, as in the 2s bands of N, O and F, is left out, so its count can be short.", "Energies are from the valence-band top, and states are counted down to −12 eV, or −17 for Rb 4p. A shell may have gaps between its marks, so its centre is a mean and needn't be a level. Weight in a distant band can pull a mark far out, and the centre too.", "The U lowers the filled states of the shell that it acts on and raises the empty ones, so these figures depend on its size.", "In reality the 5f states of Pu are much changed by spin–orbit coupling and by correlation, which are left out, so their figures are only a rough guide.", "The shares of the highest filled and the lowest empty state are means over any states that are degenerate with them. Those within 0.3 eV can differ, since a flatter band nearby can outweigh that state.", "The rest of the states lies in shells that aren't named, such as most elements' outer s, or in no orbital, as between the atoms. Most metals' empty p shells aren't projected on, so their neighbours' counts and shares take in part of that weight.", "The d shell of Pu is wide enough to take in part of the neighbours' states, so its weight in the filled states can be too high.", "These states are calculated without spin–orbit coupling, which would split Rb 4p.", "The remaining notes are on the crystal's structure and ground state.", "With spin–orbit coupling a gap in r²SCAN+U is usually too narrow, so it needn't be nearer the real one than the gap without.", "r²SCAN+U can choose the wrong magnetic order, or give one to a crystal that really has none."], "caution": "The crystal's structure or ground state is in some doubt; see the notes after the results.", "structure": {"cell": {"a": 10.256, "c": 4.442}, "sites": [["Rb", "8h", 0.2461, 0.4012, 0], ["Pu", "2a", 0, 0, 0], ["O", "2b", 0, 0, 0.5], ["O", "8h", 0.0762, 0.1818, 0]], "relaxed_in": "r²SCAN+U (U = 1 eV on Pu)", "starting_structure": "a guess, made by putting other elements into another crystal's structure, and relaxing or resizing it with learned potentials"}, "values": {"filled_shells": {"Rb 4p": {"electrons_per_atom": 5.9, "centre_eV": -10.82, "lower_mark_eV": -11.1, "upper_mark_eV": -10.6}, "Pu 6d": {"electrons_per_atom": 1.7, "centre_eV": -3.18, "lower_mark_eV": -6.5, "upper_mark_eV": -2.5}, "Pu 5f": {"electrons_per_atom": 4.7, "centre_eV": -1.94, "lower_mark_eV": -2.9, "upper_mark_eV": -0.4}, "O 2p": {"electrons_per_atom": 4.8, "centre_eV": -2.18, "lower_mark_eV": -3.4, "upper_mark_eV": -0.9}}, "shares_within_0.3_eV_of_the_valence_band_top_percent": {"Pu 5f": 51, "O 2p": 44, "the rest": 5}, "shares_within_0.3_eV_of_the_conduction_band_bottom_percent": {"Pu 5f": 78, "O 2p": 18, "the rest": 4}, "shares_of_the_highest_filled_state_percent": {"Pu 5f": 50, "O 2p": 45, "Pu 6d": 1, "the rest": 5}, "shares_of_the_lowest_empty_state_percent": {"Pu 5f": 81, "O 2p": 15, "the rest": 4}}, "ground_state": {"method": "r²SCAN+U", "program": "dft", "energy_above_hull_meV_per_atom": 6, "magnetic_order": "antiferromagnetic"}, "notes_on_the_results": {"notes": ["The highest energy at which Rb 4p holds most of the states is −10.52 eV, and the next band begins 6.60 eV above that.", "The remaining notes are on the crystal's structure and ground state.", "The ground state's moments on plutonium are the spins alone, without the orbital moments that spin–orbit coupling brings. The real moments on plutonium, and their order, may be quite different, or they may vanish.", "An order of the f orbitals shifts atoms by up to 0.01 Å, which is averaged out in the structure that is given.", "The electrons with a U may settle in several states, and this is the lowest that a search found in this cell."]}, "run_times": {"this_property": ["r²SCAN+U single point with density of states (20 atoms, 48 k-points, 448-point k-mesh for the density of states, spin-polarised): 5.1 min on 16 vCPUs (AMD EPYC)."]}}